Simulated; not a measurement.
{"formula": "Sc2TiZnO", "space_group": "P4/mmm", "property": "optical response and colour of a metal", "method": {"name": "r²SCAN", "program": "dft", "known_error": "In our tests on 21 metals, its reflectance near 633 nm missed the measured one by 4 percentage points in the median, but by 19 to 28 in copper, TiN and AuAl₂, and in an earlier test by 38 in VN."}, "notes": ["The spectrum is that of independent particles, without local fields or spin–orbit coupling. The free electrons' damping isn't calculated, but taken as 0.1 eV. The transitions between bands are smeared by 0.1 eV, and their lifetimes, which would smooth peaks and dips, are left out.", "A reflectance is a flat surface's at normal incidence, and the colour is that of its mirror reflection in daylight. They and ε are means over polarisations. The film is free-standing and has that mean ε, and the sunlight is AM1.5G. The sphere is far smaller than the wavelength, and a value for a range is a mean over photon energy.", "These are the figures of the magnetic order that is given, and can change much with that order. The plasma energy and colour can be far off if the moments are false.", "The lowest plasmon is taken as the first energy at which ε₁ rises through zero with an ε₂ under 2, or under 5 if that zero is sharp. The strongest peak of energy loss can lie far higher. Over 8 eV ε₁ often grazes zero, so the plasmon can be many eV wide, and another zero could have counted. Its energy hasn't been tested against measurement.", "The remaining notes are on the crystal's structure and ground state.", "r²SCAN can give a metal moments that are too large, or that the real one lacks, and can choose the wrong order."], "values": {"unscreened_plasma_energy_of_free_electrons_eV": 1.96, "least_unscreened_plasma_energy_over_polarisations_eV": 1.9, "polarisation_of_plasmon_and_onset": "none, as they are those of the mean ε", "lowest_plasmon_eV": 8.35, "interband_onset_eV": null, "reflectance_percent": {"450 nm": 48, "550 nm": 52, "633 nm": 55, "650 nm": 55}, "permittivity_at_633_nm": {"ε1": 1.7, "ε2": 24}, "interband_ε2": {"0.5 eV": 35, "0.75 eV": 27, "1 eV": 24, "1.25 eV": 24, "1.5 eV": 21, "2 eV": 23, "3 eV": 12, "5 eV": 6.9}, "colour_CIELAB": {"L*": 78, "a*": 2, "b*": 4, "C*": 4}, "sunlight_absorbed_by_an_opaque_piece_percent": 48, "daylight_through_a_10_nm_film_percent": 25, "width_of_hyperbolic_range_eV": 0.0, "absorption_of_a_small_sphere_in_water_um2_per_um3": {"400 to 700 nm": 16, "700 to 1350 nm": 4.8}, "mean_interband_ε2_from_800_to_2500_nm": 25}, "structure": {"cell": {"a": 4.325, "c": 4.151}, "sites": [["Sc", "2e", 0, 0.5, 0.5], ["Ti", "1a", 0, 0, 0], ["Zn", "1c", 0.5, 0.5, 0], ["O", "1b", 0, 0, 0.5]], "relaxed_in": "r²SCAN", "starting_structure": "a calculated one from the Alexandria database"}, "ground_state": {"method": "r²SCAN", "program": "dft", "energy_above_hull_meV_per_atom": 58, "magnetic_order": "antiferromagnetic"}, "notes_on_the_results": {"notes": ["The free electrons' plasma energy is 1.96 eV (1.9 across c and 2.1 along c). The mean ε₁ first rises through zero at 0.42 eV, but with an ε₂ of 44 that is too damped to count as a plasmon. The lowest zero that is sharp, or has little loss, is the plasmon at 8.35 eV.", "Up to 8 eV, the mean ε₂ of the transitions between bands has a local peak of 8.9 at 5.4 eV. It is already over 1 at 0.3 eV, the lowest energy that is looked at, so no onset is given. A clear window, in which it stays under 1 just above the plasmon, is looked for only where the plasmon lies under 5 eV.", "At 633 nm, by axis, ε is 2.6 + 23i across c and −0.11 + 25i along c. Depending on the polarisation, it reflects 54% across c and 58% along c, a contrast of 3 points by the unrounded values.", "The absorption of a small sphere of it in water has no strong, clear peak between 0.5 and 5 eV, but rises to 56 μm² per μm³ by 5 eV. The sphere's plasmon needs ε₁ near −3.5 and a small ε₂.", "From 4.15 eV to 4.80 eV, ε₁ is negative for one polarisation and positive for another, and that is the widest of several such stretches. But to count as hyperbolic it has to be larger in size than ε₂ in both, and no such range is 0.05 eV wide. Within that stretch it comes nearest at 4.29 eV, where ε is −1.7 + 6.9i across c and 1.3 + 5.2i along c."]}, "run_times": {"this_property": ["r²SCAN single point with independent-particle optics (10 atoms, 576 k-points, 288-point k-mesh for the optics, 132 bands, k·p interpolation between the k-points, spin-polarised): 2.4 min on 4 vCPUs (AMD EPYC)."]}}